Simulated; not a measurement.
{"formula": "MgGa2GeN4", "space_group": "I-42m", "property": "point defect", "of": {"defect": "Zn on Ga's site"}, "method": {"name": "HSE06 supercell at one k-point, with the atoms held where r²SCAN left them after a search in PBEsol, and corrected for its size", "program": "VASP 6.6.1, with our DFT code for the band gap and the permittivities, and pydefect 0.10.1 for the correction", "known_error": "Only two deep acceptors' levels were checked, which were 0.06 and 0.13 eV deeper than measured; it binds localised holes less deeply than our study in r²SCAN, by up to 2 eV in the widest gaps."}, "notes": ["Charges from +1 to −1 were calculated, in a supercell of 80 atoms whose images lie 9.9 Å apart. There, at one mean-value k-point, away from Γ, VASP relaxed nine defect structures with PBEsol, and then, with r²SCAN, the best at each charge that the defect held. A relaxation stops, often at its first step in the second functional, once it is predicted to gain under 4 meV more in the first or 8 meV in the second, and that gain is counted. One that runs out of steps may have up to 50 meV left. The size correction (after Kumagai and Oba) uses a static permittivity of 9.1 to 9.7 by axis.", "Only the nearest neighbours are listed, so longer bonds may be left out.", "The remaining notes are on the crystal's structure and ground state.", "The gap in r²SCAN is typically 20 to 30% too narrow, by our tests."], "caution": "Some of these results are doubtful; see the notes after them.", "structure": {"cell": {"a": 4.574, "c": 8.815}, "sites": [["Mg", "2a", 0, 0, 0], ["Ga", "4d", 0, 0.5, 0.25], ["Ge", "2b", 0, 0, 0.5], ["N", "8i", 0.2319, 0.2319, 0.3742]], "relaxed_in": "r²SCAN", "starting_structure": "a calculated one from the Alexandria database"}, "values": {"host_band_gap_eV": 3.43, "stable_charges": [0, -1], "further_charges_may_be_stable": true, "transition_levels": [{"charges": "0/-1", "above_valence_band_eV": 0.53, "below_conduction_band_eV": 2.9}]}, "ground_state": {"method": "r²SCAN", "program": "our DFT code", "energy_above_hull_meV_per_atom": 24, "magnetic_order": "none"}, "notes_on_the_results": {"notes": ["VASP then ran HSE06 on three of the defect's structures and on the perfect cell, with the atoms held. Those are the states that were stable in r²SCAN or might become so, and the hybrid hasn't tested any other charge. The valence-band top is the perfect cell's highest level, moved by r²SCAN's step from its k-point to the true top, and the gap of 3.4 eV is HSE06's by our DFT code.", "As the Fermi level rises through the gap, the defect's charge goes from 0 to −1. (0/−1) lies 0.53 eV above the valence-band top and 2.90 eV below the conduction-band bottom. No positive state was found to be stable in the gap (but no starting structure put a second hole into the first one's distortion).", "Counting from the valence-band top, the study from r²SCAN's energies, in the same gap, has (0/−1) at 0.75 eV. That study's energy at a charge of 0 isn't plain r²SCAN's, whose self-interaction tends to spread a carrier. The trapped hole's energy is taken from its orbital, as calculated in the same structure without that carrier.", "At a charge of −1, it has 4 N at 2.02 Å, where Ga had 4 N at 1.96 Å. At a charge of 0, with one unpaired electron and 47% of the atoms' spin on two N, it has 4 N at 1.99 to 2.03 Å, where Ga had 4 N at 1.96 Å.", "With self-interaction taken out, the study in r²SCAN traps a hole 0.75 eV from the valence-band top, at a charge of 0. Methods can differ by half an eV or more on such a carrier, even on one structure.", "HSE06 often makes so wide a gap too narrow, by a few tenths of an eV or, in the widest, by over 2 eV, so levels may lie further from one edge or both than is given, and one just inside the true gap may be missed."]}, "run_times": {"this_property": ["Our DFT code, r²SCAN single point (8 atoms, 5×5×5 k-mesh): 6 s on 4 vCPUs (AMD EPYC).", "Our DFT code, HSE06 single point with band energies (8 atoms, 5×5×5 k-mesh, bands at 1 k-point): 22 s on 16 vCPUs (AMD EPYC).", "Our DFT code, r²SCAN single point with band energies (8 atoms, 245 k-points, bands at 4 k-points): 7 s on 4 vCPUs (AMD EPYC).", "Our DFT code, r²SCAN DFPT Γ-point phonons, permittivity and Born charges with their ground state (8 atoms, 147 k-points, further k-points of its own for the field's response): 18 s on 16 vCPUs (AMD EPYC).", "pydefect, finite-size charge corrections, 13 runs: 2 to 4 s each on 4 vCPUs (AMD EPYC), summing to 38 s.", "Its runs, timed or not, include those on the perfect crystal, and the semilocal search for the defect's structures."]}}